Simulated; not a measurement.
{"formula": "Ca3Co3N5", "space_group": "P-1", "property": "magnetic ground state among collinear orders", "method": {"name": "r²SCAN", "program": "dft", "known_error": "On metals of V to Ni other than oxides and halides in our tests, it told rightly whether a magnet has a net moment or is an antiferromagnet in 82 of 96, made strong magnets' net moments 14% too large on average, and gave moments to 13 of 22 that have no magnetic order. Its competing phases and elements may have used any of our builds. Put on one zero, their energies agreed within 0.13 meV per atom in nine of ten, but about one magnetic run in fifty ended in another state."}, "notes": ["The moments are spins alone, and a site's is that within a sphere whose radius is about 0.4 of its atom's shortest bond.", "A label such as Co1 counts that element's sites, in the structure's order.", "Plain r²SCAN's moments in the antiferromagnetic metals that we tested were about right where the measured ones are large, but 1 to 2 μB too high where those are about 2 μB or less. Plain r²SCAN also gives moments, small or large, to many metals that have no magnetic order."], "caution": "Some of these results are doubtful; see the notes after them.", "structure": {"cell": {"a": 5.589, "b": 6.744, "c": 8.273, "alpha": 107.87, "beta": 105.34, "gamma": 94.85}, "sites": [["Ca", "2i", 0.1606, 0.3698, 0.3735], ["Ca", "2i", 0.1547, 0.1689, 0.6992], ["Ca", "2i", 0.3147, 0.9106, 0.1082], ["Co", "2i", 0.1942, 0.4457, 0.0645], ["Co", "2i", 0.3901, 0.6236, 0.7909], ["Co", "2i", 0.4108, 0.8219, 0.4709], ["N", "2i", 0.1232, 0.5589, 0.8766], ["N", "2i", 0.25, 0.0341, 0.4012], ["N", "2i", 0.2588, 0.7205, 0.6052], ["N", "2i", 0.3267, 0.1955, 0.005], ["N", "2i", 0.4427, 0.6127, 0.2783]], "relaxed_in": "r²SCAN", "starting_structure": "a calculated one from the Materials Project"}, "values": {"magnetic_order": "antiferromagnetic", "kind_of_order_is_decided_in_this_method": true, "net_moment_μB_per_formula_unit": 0.0, "site_moments_μB": {"Co1": [1.96, -1.96], "Co2": [1.91, -1.91], "Co3": [1.77, -1.77], "N1": [0.1, -0.1], "N3": [0.04, -0.04], "N4": [0.3, -0.3], "N5": [0.05, -0.05]}, "list_of_orders": [{"order": "the ground state's order (spins opposed in all of the Co3–Co3 pairs at 2.41 Å, none of the Co1–Co1 pairs at 2.42 Å, none of the Co1–Co2 pairs at 2.46 Å, all at 3.28 Å, all of the Co2–Co3 pairs at 3.31 Å, all at 3.55 Å and all of the Co1–Co2 pairs at 3.79 Å)", "energy_meV_per_magnetic_atom": -71}, {"order": "spins opposed in none of the Co3–Co3 pairs at 2.41 Å, none of the Co1–Co1 pairs at 2.42 Å, none of the Co1–Co2 pairs at 2.46 Å, all at 3.28 Å, all of the Co2–Co3 pairs at 3.31 Å, all at 3.55 Å and all of the Co1–Co2 pairs at 3.79 Å", "energy_meV_per_magnetic_atom": -65}, {"order": "spins opposed in all of the Co3–Co3 pairs at 2.41 Å, none of the Co1–Co1 pairs at 2.42 Å, all of the Co1–Co2 pairs at 2.46 Å, all at 3.28 Å, all of the Co2–Co3 pairs at 3.31 Å, none at 3.55 Å and all of the Co1–Co2 pairs at 3.79 Å", "energy_meV_per_magnetic_atom": -34}, {"order": "spins opposed in none of the Co3–Co3 pairs at 2.41 Å, none of the Co1–Co1 pairs at 2.42 Å, none of the Co1–Co2 pairs at 2.46 Å, none at 3.28 Å, all of the Co2–Co3 pairs at 3.31 Å, all at 3.55 Å and none of the Co1–Co2 pairs at 3.79 Å", "energy_meV_per_magnetic_atom": 0}]}, "ground_state": {"method": "r²SCAN", "program": "dft", "energy_above_hull_meV_per_atom": 56}, "notes_on_the_results": {"notes": ["By their coarse meshes of k-points, the list's energies can be several meV off.", "Spins are opposed in all of the Co3–Co3 pairs at 2.37 Å and in none of the Co1–Co1 pairs at 2.43 Å. The pairs that N bridges at over 140° are Co–N–Co at 3.58 Å (144°) and 3.80 Å (163°), all opposed.", "This is the lowest state found from 49 collinear starts. The list's distances and energies, per Co, are from rougher runs with fewer k-points, on the structure relaxed from parallel spins. With the two compared states relaxed and with the full k-points, this state lies 87 meV per Co below the state that parallel spins led to. Some spins of a parallel start turned over by themselves, so there is no relaxed parallel state to compare with. The list leaves out further states, from −20 up.", "Without a U, r²SCAN may turn an insulating nitride with moments into a metal: in our tests HSE06 opened a gap of over 0.3 eV in 12 of 40 such metals."]}}